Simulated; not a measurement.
{"formula": "Y3Au2Al7", "space_group": "R-3m", "property": "Bader charges", "method": {"name": "r²SCAN, with Bader's analysis of the density", "program": "our DFT code", "known_error": "In our tests on over 100 crystals, our DFT code's and VASP's mean charges of an element differed by 0.01 e in the median, and by about 0.3 e at most, in perchlorates, where our DFT code's match a calculation with all the electrons."}, "notes": ["Sites are numbered by element in the order of the structure's list, and are given only where an element's atoms differ by 0.05 e or more.", "A Bader charge is not an oxidation state: in a salt it's usually smaller, and in an alloy it also counts how the atoms share the space.", "Our own script averages the atoms' charges, and gives any maximum of the density on a bond between two like atoms of a non-metal or metalloid to those atoms.", "Electrons between the atoms, as in an electride, count as an atom's unless the density has a maximum there.", "The values leave out spin–orbit coupling."], "values": {"mean_charges_e": {"Y": 1.5, "Au": -2.32, "Al": 0.02}, "charges_of_unlike_sites_e": {"Y1": 1.69, "Y2": 1.4, "Al1": -0.3, "Al2": 0.07}, "mean_basin_volumes_Å3": {"Y": 16.8, "Au": 28.8, "Al": 17.6}}, "structure": {"cell": {"a": 5.542, "c": 26.077}, "sites": [["Y", "3a", 0, 0, 0], ["Y", "6c", 0, 0, 0.1426], ["Au", "6c", 0, 0, 0.3359], ["Al", "3b", 0, 0, 0.5], ["Al", "18h", 0.1628, 0.8372, 0.2508]], "relaxed_in": "r²SCAN", "starting_structure": "a calculated one from the Alexandria database"}, "ground_state": {"method": "r²SCAN", "program": "our DFT code", "energy_above_hull_meV_per_atom": 20, "magnetic_order": "none"}, "run_times": {"this_property": ["Our DFT code, r²SCAN single point with Bader charges (12 atoms, 392 k-points): 38 s on 4 vCPUs (AMD EPYC)."]}}